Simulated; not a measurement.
{"formula": "Li2HgZnF8", "space_group": "C2/m", "property": "relaxed structure and formation energy", "method": {"name": "r²SCAN", "program": "dft", "known_error": "On oxides and halides in our tests, it missed measured formation enthalpies by 0.07 eV per atom and volumes by 1% on average. Its competing phases and elements may have used any of our builds. Put on one zero, their energies agreed within 0.13 meV per atom in nine of ten, but about one magnetic run in fifty ended in another state."}, "notes": ["A learned potential took the relaxation's first steps, and DFT finished it. No distortion of lower symmetry was looked for, except any that an order of spins or orbitals brings, so the crystal may be unstable against one.", "The values with spin–orbit coupling rest on a further run, with no atom moved and the spins started along c. All the others leave it out.", "The hull is built from a list of measured and predicted phases of these elements, in the same method. Most of those were relaxed by a learned potential and then loosely by DFT, which in a few left the potential's cell as it was.", "The states at the Fermi level are averaged over about 0.1 eV.", "A label such as F1 counts that element's sites, in the structure's order.", "The formation energy is relative to bcc Li, solid Hg, hcp Zn and F₂ molecules.", "Our list of phases has no other structure of this formula, so none was compared.", "Without a U, r²SCAN can turn an insulating oxide or halide with moments into a metal.", "r²SCAN can give a metal moments that are too large, or that the real one lacks, and can choose the wrong order."], "caution": "Some of these results are doubtful; see the notes after them.", "structure": {"cell": {"a": 6.609, "b": 6.373, "c": 6.683, "beta": 95.12}, "sites": [["Li", "4i", 0.492, 0, 0.7192], ["Hg", "2a", 0, 0, 0], ["Zn", "2c", 0, 0, 0.5], ["F", "4g", 0, 0.3153, 0], ["F", "4h", 0, 0.2956, 0.5], ["F", "4i", 0.1989, 0, 0.2541], ["F", "4i", 0.2038, 0, 0.7163]], "relaxed_in": "r²SCAN", "before_relaxation": {"source": "a calculated one from the Alexandria database", "space_group": "C2/m", "cell": {"a": 6.812, "b": 6.486, "c": 6.78, "beta": 95.15}, "sites": [["Li", "4i", 0.4911, 0, 0.7232], ["Hg", "2a", 0, 0, 0], ["Zn", "2c", 0, 0, 0.5], ["F", "4g", 0, 0.3194, 0], ["F", "4h", 0, 0.2968, 0.5], ["F", "4i", 0.1992, 0, 0.2555], ["F", "4i", 0.2014, 0, 0.7193]]}}, "values": {"formation_energy_eV_per_atom": -2.115, "energy_above_hull_meV_per_atom": 35, "cohesive_energy_eV_per_atom": 3.12, "band_gap_eV": 0.0, "states_at_fermi_level_per_eV_per_atom": 0.25, "unenhanced_sommerfeld_coefficient_mJ_per_K2_per_mol_of_atoms": 0.59, "density_g_per_cm3": 5.12, "volume_Å3_per_atom": 11.68, "magnetic_order": "ferromagnetic", "kind_of_order_is_decided_in_this_method": false, "net_moment_μB_per_formula_unit": 1.27, "formation_energy_with_spin_orbit_eV_per_atom": -2.121, "band_gap_with_spin_orbit_eV": 0.0, "states_at_fermi_level_with_spin_orbit_per_eV_per_atom": 0.25, "dimensions_of_bonding": 3, "is_polar": false, "nearest_neighbours_Å": {"Zn–F": 1.88, "Li–F": 1.9, "Hg–F": 2.01}, "neighbours": {"Li": "6 F at 1.90 to 2.21 Å [LiF₆ octahedron, uneven bonds, angles 64 to 106°]", "Hg": "6 F (2 at 2.01, 2 at 2.05 and 2 at 2.42 Å)", "Zn": "6 F (2 at 1.88, 2 at 1.89 and 2 at 2.19 Å) [ZnF₆ octahedron, uneven bonds, angles 82 to 98°]", "F1": "1 Hg at 2.01 Å and 2 Li at 2.21 Å", "F2": "1 Zn at 1.88 Å and 2 Li at 1.96 Å", "F3": "1 Li at 2.03 Å, 1 Hg at 2.05 Å and 1 Zn at 2.19 Å", "F4": "1 Zn at 1.89 Å, 1 Li at 1.90 Å and 1 Hg at 2.42 Å"}, "shortest_distances_of_other_pairs_Å": {"Li–Li": 2.94, "Hg–Zn": 3.34, "Li–Zn": 3.45, "Li–Hg": 3.7}, "lowest_mixture_of_other_formulas": [{"formula": "HgF4", "space_group": "P2_1/c", "share_of_atoms": 0.417, "formation_energy_eV_per_atom": -1.067, "structure_is_from": "our own calculations"}, {"formula": "LiF", "space_group": "Fm-3m", "share_of_atoms": 0.333, "formation_energy_eV_per_atom": -3.171, "structure_is_from": "the Materials Project"}, {"formula": "ZnF2", "space_group": "P4_2/mnm", "share_of_atoms": 0.25, "formation_energy_eV_per_atom": -2.591, "structure_is_from": "the Materials Project"}], "energy_above_that_mixture_meV_per_atom": 35}, "notes_on_the_results": {"notes": ["Through its 6 F, Li shares edges with 2 Li, and corners with 4 Hg and 4 Zn. Through its 6 F, Hg shares edges with 2 Zn, and corners with 8 Li. Through its 6 F, Zn shares edges with 2 Hg, and corners with 8 Li.", "The magnetic order is undecided, since the lowest states are too close to rank with confidence."]}, "run_times": {"relaxation_and_ground_state": ["The learned potential PET-MAD, first guess at the structure, which DFT may not use (12 atoms): 11 s on 4 vCPUs (AMD EPYC).", "r²SCAN single point, 6 runs (12 atoms): from 14 s to 26 s (both of those: 147 k-points, spin-polarised, light settings) on 4 vCPUs (Intel Xeon), summing to 1.7 min.", "r²SCAN single point, 20 runs (spin-polarised): from 7 s (12 atoms, 192 k-points, light settings) to 3.3 min (48 atoms, 192 k-points) on 16 vCPUs (Intel Xeon), summing to 11 min.", "r²SCAN relaxation, 2 runs (spin-polarised, 7 steps): 27 s (12 atoms, 300 k-points) and 96 s (24 atoms, 140 k-points) on 16 vCPUs (Intel Xeon).", "r²SCAN single point with band energies, 3 runs (12 atoms, 768 k-points, spin-polarised): from 31 s (bands at 42 k-points) to 55 s (bands at 458 k-points) on 16 vCPUs (Intel Xeon), summing to 2.1 min.", "r²SCAN single point with density of states (12 atoms, 147 k-points, 1,176-point k-mesh for the density of states, spin-polarised): 27 s on 16 vCPUs (Intel Xeon).", "r²SCAN+SOC single point with density of states (12 atoms, 147 k-points, 1,176-point k-mesh for the density of states): 59 s on 16 vCPUs (Intel Xeon).", "Together these used 4.6 vCPU-hours."]}}